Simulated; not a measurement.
{"formula": "Fe5Ni2Pt", "space_group": "I4/mmm", "property": "magnetic ground state among collinear orders", "method": {"name": "r²SCAN", "program": "dft", "known_error": "On metals of V to Ni other than oxides and halides in our tests, it told rightly whether a magnet has a net moment or is an antiferromagnet in 82 of 96, made strong magnets' net moments 14% too large on average, and gave moments to 13 of 22 that have no magnetic order. Its competing phases and elements may have used any of our builds. Put on one zero, their energies agreed within 0.13 meV per atom in nine of ten, but about one magnetic run in fifty ended in another state."}, "notes": ["The moments are spins alone, and a site's is that within a sphere whose radius is about 0.4 of its atom's shortest bond.", "A label such as Fe1 counts that element's sites, in the structure's order.", "The values with spin–orbit coupling rest on a further run, with no atom moved and the spins started along c. All the others leave it out.", "Moments that are too large can reverse the polarisation's sign, as they do in iron.", "r²SCAN puts the magnetic metals Cr, Fe and Co too low in energy beside many of their compounds, so one that has been made can seem unstable, most of all where that element is among its competing phases.", "In our tests r²SCAN made most magnetic metals' net moments too large, a few by over half. A weak moment can be several times too large, and even a large one may not be real."], "caution": "Some of these results are doubtful; see the notes after them.", "values": {"magnetic_order": "ferromagnetic", "kind_of_order_is_decided_in_this_method": true, "net_moment_μB_per_formula_unit": 16.46, "magnetisation_T": 1.97, "site_moments_μB": {"Fe1": 3.16, "Fe2": 2.99, "Ni": 0.81, "Pt": 0.46}, "spin_polarisation_at_fermi_level_percent": -54, "with_spin_orbit": {"sizes_of_spin_moments_μB": {"Fe": {"from": 2.99, "to": 3.15}, "Ni": 0.8, "Pt": 0.45}, "net_spin_moment_μB_per_formula_unit": 16.39}, "without_it_on_the_same_k_points": {"sizes_of_spin_moments_μB": {"Fe": {"from": 2.99, "to": 3.16}, "Ni": 0.8, "Pt": 0.46}, "net_spin_moment_μB_per_formula_unit": 16.41}, "list_of_orders": [{"order": "parallel spins", "energy_meV_per_magnetic_atom": 0}, {"order": "spins opposed in none of the Fe2–Fe2 pairs at 2.54 Å, all of the Fe1–Fe2 pairs at 2.70 Å and none of the Fe2–Fe2 pairs at 3.48 Å", "energy_meV_per_magnetic_atom": 71}, {"order": "spins opposed in none of the Fe2–Fe2 pairs at 2.54 Å, none of the Fe1–Fe2 pairs at 2.70 Å and all of the Fe2–Fe2 pairs at 3.48 Å", "energy_meV_per_magnetic_atom": 90}, {"order": "spins opposed in all of the Fe2–Fe2 pairs at 2.54 Å, half of the Fe1–Fe2 pairs at 2.70 Å and all of the Fe2–Fe2 pairs at 3.48 Å", "energy_meV_per_magnetic_atom": 274}]}, "structure": {"cell": {"a": 3.597, "c": 15.031}, "sites": [["Fe", "2a", 0, 0, 0], ["Fe", "8g", 0, 0.5, 0.1344], ["Ni", "4e", 0, 0, 0.2505], ["Pt", "2b", 0, 0, 0.5]], "relaxed_in": "r²SCAN", "starting_structure": "a calculated one from the Alexandria database"}, "ground_state": {"method": "r²SCAN", "program": "dft", "energy_above_hull_meV_per_atom": 29}, "notes_on_the_results": {"notes": ["By their coarse meshes of k-points, the list's energies can be several meV off.", "The polarisation is averaged over about 0.1 eV, and is negative since it favours the minority spin.", "This is the lowest state found from 15 collinear starts. The list's distances and energies, per Fe or Ni atom, are from rougher runs with fewer k-points, on the structure relaxed from parallel spins. With the two compared states relaxed and with the full k-points, the best other state lies 70 meV per Fe or Ni atom higher. The list leaves out further states, from +147 up."]}}